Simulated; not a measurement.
{"formula": "TlGa3Cl8", "space_group": "C2/m", "property": "Bader charges", "method": {"name": "r²SCAN+rVV10, with Bader's analysis of the density", "program": "our DFT code", "known_error": "In our tests on over 100 crystals, our DFT code's and VASP's mean charges of an element differed by 0.01 e in the median, and by about 0.3 e at most, in perchlorates, where our DFT code's match a calculation with all the electrons."}, "notes": ["Sites are numbered by element in the order of the structure's list, and are given only where an element's atoms differ by 0.05 e or more.", "A Bader charge is not an oxidation state: in a salt it's usually smaller, and in an alloy it also counts how the atoms share the space.", "Our own script averages the atoms' charges, and gives any maximum of the density on a bond between two like atoms of a non-metal or metalloid to those atoms.", "The values leave out spin–orbit coupling.", "The remaining notes are on the crystal's structure and ground state.", "Without spin–orbit coupling, the gap in r²SCAN+rVV10 of a halide of Tl or Pb is typically about 10% too narrow.", "With spin–orbit coupling a gap in r²SCAN+rVV10 is usually too narrow, so it needn't be nearer the real one than the gap without."], "caution": "The crystal's structure or ground state is in some doubt; see the notes after the results.", "structure": {"cell": {"a": 9.829, "b": 7.1, "c": 10.033, "beta": 92.61}, "sites": [["Tl", "2a", 0, 0, 0], ["Ga", "2c", 0, 0, 0.5], ["Ga", "4i", 0.4312, 0, 0.7421], ["Cl", "4i", 0.3097, 0, 0.5554], ["Cl", "4i", 0.3251, 0, 0.9283], ["Cl", "8j", 0.0625, 0.2502, 0.7426]], "relaxed_in": "r²SCAN+rVV10", "starting_structure": "a calculated one from the Alexandria database"}, "values": {"mean_charges_e": {"Tl": 0.81, "Ga": 1.37, "Cl": -0.61}, "charges_of_unlike_sites_e": {"Ga1": 0.8, "Ga2": 1.66}, "mean_basin_volumes_Å3": {"Tl": 33.0, "Ga": 15.7, "Cl": 31.8}}, "ground_state": {"method": "r²SCAN+rVV10", "program": "our DFT code", "energy_above_hull_meV_per_atom": 44, "magnetic_order": "none"}, "notes_on_the_results": {"notes": ["The basins leave out 4% of the cell, where the density is under 0.001 electrons per bohr³.", "The remaining notes are on the crystal's structure and ground state.", "The crystal's relaxation moved far from the starting structure."]}, "run_times": {"this_property": ["Our DFT code, r²SCAN+rVV10 single point with Bader charges (12 atoms, 108 k-points): 8 s on 16 vCPUs (AMD EPYC)."]}}